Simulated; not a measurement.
{"formula": "BiCdBr", "space_group": "Cm", "property": "relaxed structure and formation energy", "method": {"name": "r²SCAN+rVV10", "program": "our DFT code", "known_error": "On layered crystals in our tests, it missed measured formation enthalpies by 0.08 eV per atom and volumes by 1.9% on average. Its competing phases and elements may have used any of our builds. Put on one zero, their energies agreed within 0.13 meV per atom in nine of ten, but about one magnetic run in fifty ended in another state."}, "notes": ["A learned potential took the relaxation's first steps, and DFT finished it. No distortion of lower symmetry was looked for, except any that an order of spins or orbitals brings, so the crystal may be unstable against one.", "The values with spin–orbit coupling rest on a further run, with no atom moved. All the others leave it out. In our tests on six compounds, our DFT code and VASP differed by 0.01 eV per atom on average in the coupling's effect on the formation energy.", "The hull is built from a list of measured and predicted phases of these elements, in the same method. Most of those were relaxed by a learned potential and then loosely by DFT, which in a few left the potential's cell as it was.", "Without spin–orbit coupling, which lowers free atoms of Tl, Pb, Bi and Po, the cohesive energy is too high.", "A label such as Bi1 counts that element's sites, in the structure's order.", "Our list of phases has no other structure of this formula, so none was compared.", "Its two gaps alone don't show whether spin–orbit coupling has inverted the bands.", "Without spin–orbit coupling, the gap in r²SCAN+rVV10 of a compound of Pb, Bi or Po can be far wider than the real one, as it is in PbTe and Bi₂Te₃.", "With spin–orbit coupling a gap in r²SCAN+rVV10 is usually too narrow, unless the bands are inverted, so it needn't be nearer the real one than the gap without."], "caution": "Some of these results are doubtful; see the notes after them.", "values": {"formation_energy_eV_per_atom": -0.456, "energy_above_hull_meV_per_atom": 68, "cohesive_energy_eV_per_atom": 2.24, "band_gap_eV": 0.68, "gap_is_direct": false, "least_direct_gap_eV": 1.04, "density_g_per_cm3": 6.8, "volume_Å3_per_atom": 32.65, "magnetic_order": "none", "formation_energy_with_spin_orbit_eV_per_atom": -0.437, "band_gap_with_spin_orbit_eV": 0.26, "least_direct_gap_with_spin_orbit_eV": 0.49, "dimensions_of_bonding": 2, "is_polar": true, "nearest_neighbours_Å": {"Cd–Br": 2.71, "Bi–Cd": 2.8}, "neighbours": {"Bi1": "1 Cd at 2.84 Å and 2 Bi at 2.99 Å", "Bi2": "2 Cd at 2.80 and 2.94 Å and 2 Bi at 2.99 Å", "Cd1": "2 Bi at 2.84 and 2.94 Å and 2 Br at 2.90 Å [CdBi₂Br₂, with angles of 85, 96, 118 and 142°; 2 more Br at 3.62 Å]", "Cd2": "3 Br (2 at 2.71 and 1 at 2.75 Å) and 1 Bi at 2.80 Å [CdBr₃Bi, with angles of 97, 105, 110 and 121°]", "Br1": "3 Cd (1 at 2.75 and 2 at 2.90 Å) [BrCd₃ trigonal pyramid]", "Br2": "2 Cd at 2.71 Å (105° apart)"}, "shortest_distances_of_other_pairs_Å": {"Cd–Cd": 3.99}, "lowest_mixture_of_other_formulas": [{"formula": "CdBr2", "space_group": "P6_3mc", "share_of_atoms": 0.5, "formation_energy_eV_per_atom": -1.048, "structure_is_from": "the Materials Project"}, {"formula": "Bi", "share_of_atoms": 0.333}, {"formula": "Cd", "share_of_atoms": 0.167}], "energy_above_that_mixture_meV_per_atom": 68}, "structure": {"cell": {"a": 13.326, "b": 4.3, "c": 7.707, "beta": 117.48}, "sites": [["Bi", "2a", 0, 0, 0], ["Bi", "2a", 0.3349, 0, 0.7779], ["Cd", "2a", 0.11, 0, 0.7607], ["Cd", "2a", 0.3383, 0, 0.4178], ["Br", "2a", 0.5588, 0, 0.4792], ["Br", "2a", 0.7678, 0, 0.1769]], "relaxed_in": "r²SCAN+rVV10", "before_relaxation": {"source": "a calculated one from the Alexandria database", "space_group": "Cm", "cell": {"a": 13.538, "b": 4.335, "c": 8.192, "beta": 115.63}, "sites": [["Bi", "2a", 0, 0, 0], ["Bi", "2a", 0.3412, 0, 0.7853], ["Cd", "2a", 0.1193, 0, 0.7819], ["Cd", "2a", 0.3497, 0, 0.4434], ["Br", "2a", 0.5697, 0, 0.5124], ["Br", "2a", 0.7779, 0, 0.2158]]}}, "notes_on_the_results": {"notes": ["With a gap as narrow as this crystal's, r²SCAN+rVV10 can put the wrong valley lowest, as it does in Ge.", "Through its 2 Br, Cd1 shares corners with 4 Cd (Cd–Br–Cd 90 to 96°). Through its 3 Br, Cd2 shares corners with 4 Cd (Cd–Br–Cd 90 to 105°). That count leaves out Bi.", "The strongest bonds, judged by their lengths, form layers, and the shortest contact between those is Cd–Br at 3.62 Å.", "The formation energy is relative to rhombohedral Bi, hcp Cd and solid Br₂.", "No moments survive from a start with parallel spins.", "The band gap is indirect, from a point near k = (0.86, 0, −0.28) to a point near k = (0.54, 0, 0.1). The least direct gap lies at a point near k = (0.65, 0, −0.05). Here k is in the reciprocal axes of the conventional cell."]}, "run_times": {"relaxation_and_ground_state": ["The learned potential PET-MAD, first guess at the structure, which DFT may not use (6 atoms): 13 s on 4 vCPUs (AMD EPYC).", "Our DFT code, r²SCAN+rVV10 single point, 3 runs (6 atoms): from 19 s (72 k-points) to 32 s (288 k-points) on 4 vCPUs (Intel Xeon), summing to 77 s.", "Our DFT code, r²SCAN+rVV10 relaxation, 3 runs (6 atoms): from 9 s (108 k-points, 2 steps) to 19 s (200 k-points, 5 steps) on 16 vCPUs (Intel Xeon), summing to 47 s.", "Our DFT code, r²SCAN+rVV10 single point with band energies (6 atoms, 120 k-points, bands at 184 k-points): 16 s on 16 vCPUs (Intel Xeon).", "Our DFT code, r²SCAN+rVV10 single point with band energies, 2 runs (6 atoms, 120 k-points): 17 s (bands at 22 k-points) and 22 s (bands at 40 k-points) on 4 vCPUs (Intel Xeon).", "Our DFT code, r²SCAN+rVV10+SOC single point with band energies, 2 runs (6 atoms, 72 k-points): 13 s (bands at 14 k-points) and 15 s (with a search for the band edges over many further k-points) on 16 vCPUs (Intel Xeon).", "Together these used 33 vCPU-minutes."]}}